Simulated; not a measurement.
{"formula": "P", "space_group": "R-3m", "property": "phonon-limited electrical resistivity", "method": {"name": "Harmonic phonons and their coupling to the electrons by linear response in r²SCAN, without spin–orbit coupling, and then the Boltzmann equation, whose result our own script scales to the converged plasma energy", "program": "dft", "known_error": "In our tests it gave 0.8 to 1.4 times the measured resistivities of 15 elements, and over twice that of Cd."}, "notes": ["The mesh of phonons stands for a supercell 12 Å wide. The electrons' smearing of 0.4 eV, with which the phonons were calculated, can hide a weak charge-density wave. For the sums over the Fermi surface, the phonons and their coupling were interpolated onto a much denser mesh.", "The resistivity that is given without an axis is the inverse of the conductivity's mean over directions, the mean free path is a mean too, and the plasma energy a root mean square.", "In our tests on 20 superconductors, λ in r²SCAN was typically 1.5 times the value inferred from experiment."], "values": {"resistivity_300K_microohm_cm": 39, "resistivity_by_axis_300K_microohm_cm": {"a": 38, "c": 43}, "resistivity_rise_300K_percent_per_K": 0.39, "resistivity_77K_microohm_cm": 4.7, "resistivity_of_8nm_wire_along_best_of_three_axes_300K_microohm_cm": 84, "current_weighted_mean_free_path_300K_nm": 15, "drude_lifetime_300K_fs": 12, "electronic_thermal_conductivity_by_wiedemann_franz_300K_W_per_m_K": 19, "plasma_energy_eV": 3.2, "plasma_energy_by_axis_eV": {"a": 3.4, "c": 2.7}, "root_mean_square_fermi_speed_1e6_m_per_s": 0.67, "states_of_both_spins_at_fermi_level_per_eV_per_atom": 0.14, "electron_phonon_coupling_lambda": 0.46, "transport_electron_phonon_coupling": 0.47, "phonon_energy_below_which_half_of_the_transport_coupling_lies_meV": 21, "phonon_energy_below_which_half_of_the_resistivity_at_77K_lies_meV": 14}, "structure": {"cell": {"a": 3.461, "c": 9.131}, "sites": [["P", "6c", 0, 0, 0.2292]], "relaxed_in": "r²SCAN+rVV10", "starting_structure": "a calculated one from the Materials Project"}, "ground_state": {"method": "r²SCAN+rVV10", "program": "dft", "energy_above_hull_meV_per_atom": 59, "magnetic_order": "none"}, "notes_on_the_results": {"notes": ["The values aren't for the structure given, but for the one to which it relaxes again in r²SCAN without dispersion forces, where its volume is 1.7% larger.", "In μΩ cm, the resistivity is 1207 times the transport coupling, λ_tr, over the square of the plasma energy in eV, times 0.91 for how fully 300 K excites the phonons, and times 0.75 for the rest: the current favours the states that scatter least, and the bands change within kT of the Fermi level. The rise with temperature and the value at 77 K are by Ziman's formula, which at 77 K lay 10 to 80% above the full Boltzmann equation in our tests.", "The wire is a square one along a, the best of three directions at right angles, whose walls scatter every electron diffusely. Wires in other directions may differ: in our two tests on cubic metals, they gave up to 7% more in NiAl, and about twice as much in ReO₃.", "The mean free path isn't scaled to the converged plasma energy, and its convergence with the mesh for the Fermi surface wasn't checked. With an eighth of the points on the mesh for the Fermi surface, the resistivity comes out 4% lower, and changes by up to 4% along single directions, and the wire's differs by 2%. The density of states on the mesh for the Fermi surface is 5% above the converged one, so λ is probably about as much too high. The figure that is given for the states at the Fermi level is the converged one, and not the mesh's. The phonons' own mesh wasn't refined. At q = (0, 0.5, 1) and q = (0.5, 0, 0.5) in the reciprocal axes of the cell that is given, where a distortion would double the primitive cell, the phonons are merely interpolated, so an instability there could be missed. Correcting the interpolated phonons on a finer mesh of k-points moves λ by 16%, so it is rougher than usual.", "The remaining notes are on the crystal's structure and ground state.", "The crystal lies 59 meV per atom above another structure of this formula, in space group P2/c."]}, "run_times": {"this_property": ["r²SCAN single point (2 atoms, 320 k-points): 4 s on 4 vCPUs (AMD EPYC).", "r²SCAN relaxation, 2 runs (2 atoms): 11 s (19×19×19 k-mesh, 3 steps) and 12 s (15×15×15 k-mesh, 6 steps) on 4 vCPUs (AMD EPYC).", "r²SCAN DFPT electron–phonon coupling with its ground state, Boltzmann resistivity and Eliashberg equations (2 atoms, 1,350 k-points, 50-point q-mesh, 50,000-point fine k- and q-mesh): 6.9 min on 16 vCPUs (AMD EPYC).", "Together these used 1.9 vCPU-hours."]}}